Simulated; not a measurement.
{"property": "capture of carriers at a defect's level", "host": "monoclinic HfO₂", "formula": "HfO2", "space_group": "P2_1/c", "defect": "In on a site of Hf next to Si on a site of Hf", "symbol": "In_Hf–Si_Hf", "level": "(-1/-2)", "series": ["Capture at the levels of In_Hf–Si_Hf in monoclinic HfO₂", "Capture at the (-1/-2) level of In_Hf in monoclinic HfO₂, alone and with a neighbouring defect", "Capture at the (-1/-2) level of Si_Hf in monoclinic HfO₂, alone and with a neighbouring defect"], "method": "Every value is calculated by DFT, and not measured, in our plane-wave PAW DFT code. Each is under its method's name: the screened hybrid HSE06; DD-r²SCAN, which is r²SCAN with a share of 1/ε∞ = 0.22 of unscreened exact exchange; the middle-range hybrid HISS; or plain r²SCAN, whose gap is too narrow. The cell has 144 sites, on r²SCAN's lattice, with one mean-value k-point and smooth cutoffs centred on 510 eV (HSE06 and HISS) and 540 eV (DD-r²SCAN and r²SCAN). Each charge's start came from a search of many sites, shapes and spins in r²SCAN and HSE06, on an earlier build. HSE06 relaxed those starts. To find two states that a downhill path joins, one charge's structure is then given the other charge and relaxed. Each method relaxed both states at those spins, and followed each along the line through the minima, with closed shells kept unpolarised. Lower electronic states were searched for at both minima's structures, and not at the other points. The points take a looser SCF tolerance than the default, which moved a test's energy by under 0.2 meV. Where the carrier leaves its orbital on the defect, the difference of the two curves is extended as a straight line. Levels have Kumagai and Oba's correction (Phys. Rev. B 89, 195205), and count from that method's own band edges. The ions beyond the cell are added, as a second vibration that a point charge displaces, to the relaxation energies, Huang–Rhys factors, light, barriers and cross-sections. Cross-sections follow Alkauskas, Yan and Van de Walle (Phys. Rev. B 90, 075202), on each method's anharmonic curves. All take HSE06's electron–phonon coupling with the bands within 26 meV of the edge, uncorrected for the cell's charge, and a point charge's Sommerfeld factor at HSE06's harmonic mean mass. That analysis is by our own code. There is no spin–orbit coupling, dispersion term, vibrational entropy or narrowing of the gap by vibrations.", "lab_check": {"result": "This kind missed most of the marks that were set before it was compared with measurements. Only its levels passed. The figures are HSE06's, mostly for Si, Ge and GaN, and no gate oxide or silicon nitride was checked.", "levels": "Passed in HSE06 and DD-r²SCAN, and missed in the other two. 55 of 57 were found, and missed by 0.13 eV on average (10% of the gap), and by up to 0.67. DD-r²SCAN's missed by 0.13, HISS's by 0.18 and r²SCAN's by 0.28. Differences within a host missed by 0.14 eV, which is 90% of their mean size, though those over 0.2 eV had the right sign in 93% of pairs. The only three in oxides (Ga₂O₃ and ZnO) were all about 0.4 eV too shallow (34 to 71% of their depth). HSE06's gaps of GaN and AlN are 8% too narrow, and the other hybrids' 5 to 16% too wide. Oxides' gaps may be further off.", "relaxation_energies": "Missed. 20 were too large by 0.17 eV on average (53% of the measured mean), as an offset and not a factor, and the other hybrids' were larger still. In GaN about 0.07 eV of that comes from how the measured ones are defined. Changes within a host were good to 28%, and those over 0.1 eV had the right sign in 96% of pairs. Ten phonon energies were 37% too low, largely as they leave out the ions beyond the cell.", "light": "Missed. All 16 energies were too low, by 0.45 eV on average (17%; DD-r²SCAN's missed by 12% and HISS's by 11%) and by up to 1.3 in ZnO, though changes over 0.2 eV within a host all had the right sign. Ten widths in GaN were within 11% on average, but their order was unreliable.", "cross_sections": "Missed badly. 30 of 44 got a value. The 16 that release under three times their relaxation energy were off by a median factor of 10, and by up to 10⁵. The other 14 were off by a median factor of about 6,000, and by up to 10¹⁰ or more, nearly all too low, as were all 7 at attractive centres.", "barriers": "Missed. The cross-sections' own had a value for only 11, which missed by 0.02 eV on average, or as much as their size. Of the 16 classical barriers on the curves, 8 were under 0.1 eV, and the rest were 0.12 to 2.3 eV. So a high barrier or a small cross-section here doesn't show that the real capture is slow."}, "known_error": "A random sample, of 69 levels of 25 defects, was repeated in HSE06 in a cell about twice as large, at one k-point. In gaps over 2 eV the levels moved by 0.3% of the gap on average, the relaxation energies by 1.5% of their mean and the barriers by 5% of theirs. In narrower gaps those were 1.3%, 7% and 27%, the last mostly in a few cases. Cross-sections typically moved under twofold, but at worst by over 10⁵ (in Ge). By the later, fuller set of those repeats, about one in nine distances between the minima, and one in seven Huang–Rhys factors, moved by 10% or more. Searching 26 crossings in all coordinates changed their barriers by about 20% of their mean, and lowered 5 by over 0.1 eV. In a small cell, VASP's HSE06 repeated 172 sums of the two relaxation energies to 0.3% of their mean in the wider gaps, and to 0.5% in the narrower. In one more it ended in another electronic state, and was 55% higher. A barrier that rests on an extended curve is rough. Searching 61 defects again, with three times the random moves, found a lower state at 7 of their 183 stable charges (4%).", "definitions": "Q is the mass-weighted distance along the straight line from the higher charge's minimum (x = 0) to the lower's (x = 1). A charge's relaxation energy is its energy at the other's structure above its own minimum. Its phonon energy is from the cell's curvature along Q about that minimum, and its Huang–Rhys factor counts the phonons in its relaxation. A barrier on the curves is the least classical energy at which the two states meet, with the carrier at its band's edge. Tunnelling or a crossing off the line can make a real activation energy far lower, and a repulsive centre's field adds to it. Marcus's is (released − λ)²/4λ, for the mean relaxation energy λ, where the two are within twofold. A capture is inverted if it releases more than the final charge's relaxation energy. Light's energies are vertical ones, between the level and that band's edge. They're given where they lie in the gap and both charges keep the carrier on the defect, and don't show that it glows. A width is at half height, for a Gaussian. It takes one vibration along the line for all those in the cell, and so is narrower than they would give wherever soft and stiff ones both take part. A cross-section is for direct capture by many phonons alone, into one final structure, and is the coefficient over √(3kT/m), with the density-of-states mass. It leaves out capture through excited or hydrogen-like states, other vibrations, Auger capture and light, so a real one can be far larger. The carrier is taken to be in its band, though many oxides trap holes by themselves. A host's atom between the sites, with an empty site beside it, has sometimes just swung aside by about 1 Å, with its bonds whole. A small v is a vacancy.", "notes_with_values_in_HSE06_unless_they_name_another_method": ["In this host HSE06 traps a hole with no defect, about 0.11 eV from its band's edge. So a defect binds one only by as much as its level is deeper than that.", "Some of these results are doubtful; see the notes after them."], "band_gap_eV": {"HSE06": 5.72, "DD-r²SCAN": 6.58, "HISS": 6.58, "r²SCAN": 4.59}, "level_above_valence_band_eV": {"HSE06": 4.93, "DD-r²SCAN": 5.34, "HISS": 5.58, "r²SCAN": 4.09}, "distance_between_the_minima_u½Å": {"HSE06": 5.89, "DD-r²SCAN": 6.04, "HISS": 6.02, "r²SCAN": 5.77}, "longest_move_of_an_atom_Å": {"HSE06": 0.77, "DD-r²SCAN": 0.79, "HISS": 0.8, "r²SCAN": 0.75}, "part_of_each_relaxation_energy_from_ions_beyond_the_cell_eV": 0.28, "states": [{"charge": -1, "net_spin_μB": 0, "structure_in_HSE06": "One In lies on a 7-fold site of Hf, with 7 O at 2.08 to 2.39 Å. One Si lies 0.54 Å from a 7-fold site of Hf, with 4 O at 1.63 to 1.70 Å. Those two atoms are 2.96 Å apart.", "relaxation_energy_eV": {"HSE06": 2.13, "DD-r²SCAN": 2.23, "HISS": 2.33, "r²SCAN": 1.98}, "phonon_energy_meV": {"HSE06": 51, "DD-r²SCAN": 53, "HISS": 54, "r²SCAN": 50}, "Huang_Rhys_factor": {"HSE06": 40.0, "DD-r²SCAN": 40.0, "HISS": 42.0, "r²SCAN": 38.0}}, {"charge": -2, "net_spin_μB": 1, "structure_in_HSE06": "One In lies on a 7-fold site of Hf, with 7 O at 2.09 to 2.32 Å. One Si lies 0.62 Å from a 7-fold site of Hf, with 3 O at 1.65 to 1.68 Å. Those two atoms are 2.89 Å apart.", "relaxation_is_a_rough_one_from_an_extended_curve_in": "HSE06, DD-r²SCAN, HISS and r²SCAN", "relaxation_energy_eV": {"HSE06": 2.25, "DD-r²SCAN": 2.31, "HISS": 2.43, "r²SCAN": 1.98}, "phonon_energy_meV": {"HSE06": 31, "DD-r²SCAN": 32, "HISS": 33, "r²SCAN": 30}, "Huang_Rhys_factor": {"HSE06": 67.0, "DD-r²SCAN": 67.0, "HISS": 69.0, "r²SCAN": 59.0}}], "electron_capture": {"reaction": "In_Hf–Si_Hf(-1) + e⁻ → In_Hf–Si_Hf(-2)", "centre": "repulsive", "energy_released_eV": {"HSE06": 0.79, "DD-r²SCAN": 1.24, "HISS": 0.99, "r²SCAN": 0.5}, "barrier_rests_on_an_extended_curve_in": "HSE06, DD-r²SCAN, HISS and r²SCAN", "Marcus's_barrier_eV": {"HSE06": 0.22, "DD-r²SCAN": 0.12, "HISS": 0.2, "r²SCAN": 0.28}, "absorbed_light_that_frees_the_carrier_eV": {"HSE06": 2.92, "DD-r²SCAN": 3.47, "HISS": 3.32, "r²SCAN": 2.48}, "direct_multiphonon_cross_section_at_300_K_cm²": {"HSE06": 6.9e-24, "DD-r²SCAN": 2.7e-21, "HISS": 1.5e-24, "r²SCAN": "under 1e-24"}, "its_range_among_the_hybrids_in_decades": 3.3, "in_HSE06": {"coupling_eV_per_u½Å": 0.019, "coupling_taken_at": "In_Hf–Si_Hf(-2)", "Sommerfeld_factor_at_300_K": 0.009, "coefficient_at_300_K_cm³_per_s": 6.5e-17, "cross_section_cm²": {"150 K": "under 1e-24", "450 K": 2.4e-21}, "its_activation_energy_near_300_K_eV": 0.44}}, "hole_capture": {"reaction": "In_Hf–Si_Hf(-2) + h⁺ → In_Hf–Si_Hf(-1)", "centre": "attractive", "energy_released_eV": {"HSE06": 4.93, "DD-r²SCAN": 5.34, "HISS": 5.58, "r²SCAN": 4.09}, "barrier_on_the_curves_eV": {"HSE06": "not found, as the level stops moving", "DD-r²SCAN": "not found, as the level stops moving", "HISS": "not found, as the level stops moving", "r²SCAN": "not found, as the level stops moving"}, "Marcus's_barrier_eV": {"HSE06": 0.86, "DD-r²SCAN": 1.04, "HISS": 1.08, "r²SCAN": 0.56}, "emitted_light_eV": {"HSE06": 2.8, "DD-r²SCAN": 3.11, "HISS": 3.25, "r²SCAN": 2.11}, "its_width_at_0_K_eV": {"HSE06": 0.42, "DD-r²SCAN": 0.42, "HISS": 0.42, "r²SCAN": 0.41}, "no_cross_section": "The curves give none."}, "agreement_between_methods": {"the_level_lies": {"in the gap's upper half": "HSE06, DD-r²SCAN, HISS and r²SCAN"}, "the_electron's_capture_is": {"not inverted": "HSE06, DD-r²SCAN, HISS and r²SCAN"}, "the_hole's_capture_is": {"inverted": "HSE06, DD-r²SCAN, HISS and r²SCAN"}, "range_of_λ_among_the_hybrids_as_percent_of_its_mean": 8}, "atoms_in_HSE06": {"orbital_that_takes_the_carrier": "By Löwdin's projections at x = 0.43 and one k-point, which can make like atoms differ, it has 46% on Si1 (mostly s) and 9% on O4 (mostly p), and 5% on the half of the atoms that is furthest from the defect.", "bonds_and_near_distances_that_change_most_Å_from_-1_to_-2": ["O4–Si1 1.702 → 2.750", "Hf4–O4 2.763 → 2.091", "O4–Hf3 2.418 → 2.130", "O4–Hf2 2.359 → 2.074", "Hf4–O12 1.985 → 2.093", "Hf5–O11 2.223 → 2.115"], "columns": "atom | place at x = 0, in Å from the defect's middle | move to x = 1, in Å | moments at x = 0 and 1, in μB | Bader charges likewise", "nearest_atoms": ["In1 | -0.94 0.15 -1.13 | -0.08 0.02 -0.05 | 0.00 0.01 | 2.04 2.04", "Si1 | 0.94 -0.15 1.13 | -0.05 -0.25 -0.23 | 0.00 0.56 | 3.27 2.52", "O1 | -0.31 0.85 0.87 | 0.02 -0.10 -0.01 | 0.00 0.05 | -1.53 -1.53", "O2 | 0.34 -1.52 1.86 | -0.07 -0.17 -0.09 | 0.00 0.06 | -1.55 -1.55", "O3 | 0.96 -0.78 -0.45 | -0.22 -0.18 -0.22 | 0.00 0.05 | -1.51 -1.52", "O4 | 1.98 0.78 2.11 | 0.21 0.56 0.48 | 0.00 0.04 | -1.57 -1.36", "O5 | 0.21 1.71 -1.89 | -0.01 0.03 0.03 | 0.00 0.00 | -1.34 -1.35", "O6 | -1.67 -1.29 -2.54 | -0.02 0.00 -0.04 | 0.00 0.00 | -1.38 -1.38", "O7 | -2.60 1.34 -0.12 | 0.01 0.00 0.00 | 0.00 0.00 | -1.40 -1.40", "O8 | -2.08 -1.38 0.10 | -0.04 -0.03 -0.01 | 0.00 0.00 | -1.39 -1.39", "O9 | -2.18 1.29 -2.83 | 0.00 0.01 0.00 | 0.00 0.00 | -1.40 -1.40", "O10 | 2.70 1.44 -0.29 | -0.04 -0.02 0.07 | 0.00 0.03 | -1.36 -1.37", "Hf1 | 1.97 -2.34 -1.47 | 0.00 -0.06 -0.07 | 0.00 0.01 | 2.78 2.77", "Hf2 | 3.65 2.28 1.39 | 0.00 0.02 0.09 | 0.00 0.01 | 2.77 2.77", "Hf3 | 3.25 0.09 4.05 | -0.02 0.10 0.01 | 0.00 0.01 | 2.77 2.76", "Hf4 | 0.97 2.82 3.68 | 0.10 -0.07 -0.02 | 0.00 0.01 | 2.74 2.76", "O11 | 2.56 3.81 2.68 | 0.04 0.14 0.00 | 0.00 0.00 | -1.42 -1.41", "Hf5 | 3.26 5.38 4.09 | 0.00 0.00 -0.01 | 0.00 0.00 | 2.77 2.76", "O12 | -0.15 4.29 4.40 | 0.02 0.01 -0.03 | 0.00 0.00 | -1.35 -1.37"]}, "curves_in_HSE06": {"columns": "x | Q in u½Å | the cell's energy in eV above its own minimum, of In_Hf–Si_Hf(-1) | of In_Hf–Si_Hf(-2). Brackets mark a point that the curve leaves out, as one charge's electrons are changing their state there or before it, and a dash one that wasn't obtained.", "points": ["-0.36 | -2.13 | 2.666 | (3.707)", "-0.29 | -1.71 | 1.453 | (2.499)", "-0.21 | -1.23 | 0.629 | (1.679)", "-0.15 | -0.91 | 0.303 | (1.356)", "0.00 | 0.00 | 0.000 | (1.058)", "0.14 | 0.84 | 0.140 | (1.164)", "0.29 | 1.68 | 0.426 | (1.114)", "0.43 | 2.52 | 0.745 | 0.860", "0.57 | 3.37 | 1.048 | 0.549", "0.71 | 4.21 | 1.323 | 0.271", "0.86 | 5.05 | 1.579 | 0.074", "1.00 | 5.89 | 1.845 | 0.000", "1.20 | 7.07 | 2.328 | 0.180", "1.36 | 8.00 | 2.904 | 0.630", "1.52 | 8.95 | 3.764 | 1.427", "1.68 | 9.88 | 4.982 | 2.624"]}, "host_crystal": {"primitive_cell_Å": ["5.1136 0.0000 -0.0068", "0.0000 5.1816 0.0000", "-0.8647 0.0000 5.2237"], "supercell_matrix": [[-1, 2, -1], [1, 2, 1], [2, -1, -1]], "nearest_image_Å": 12.4, "means_over_directions_in_r²SCAN": {"optical_permittivity": 4.55, "static_permittivity": 17.6, "mean_longitudinal_optical_phonon_meV": 83}, "masses_of_one_band_and_valley_in_HSE06": {"electron": {"density_of_states": 1.6, "harmonic_mean": 1.3}, "hole": {"density_of_states": 3.1, "harmonic_mean": 2.7}}}, "notes_on_the_results": {"notes_with_values_in_HSE06_unless_they_name_another_method": ["When the lowest In_Hf–Si_Hf(-1) was given an electron, it relaxed to a state 0.72 eV above the lowest In_Hf–Si_Hf(-2).", "In HSE06, DD-r²SCAN, HISS and r²SCAN the level stops moving along the line before it reaches the valence band. An excited state, which an extended curve may follow, or other motions could still take it there, so this doesn't show that holes are captured slowly.", "In HSE06 the curves leave out one or more points at or between the minima, from where the energy or slope breaks from their trend, so barriers beyond that are less sure.", "In HSE06, DD-r²SCAN, HISS and r²SCAN an atom moves by over 0.6 Å, so one straight vibration describes the change only roughly."]}, "run_times": ["HSE06 relaxation and search for lower electronic states in our DFT code, 4 runs (144 atoms): 28 to 51 s each on one H100.", "HSE06 in our DFT code: both charges' relaxations, the points of both curves, and the searches for lower electronic states (144 atoms): 280 s on one H100.", "HSE06 relaxation of the perfect supercell, and band edges in the primitive cell, in our DFT code (144 atoms): 19 s on one H200.", "HSE06 electron–phonon couplings with the band edges in our DFT code (144 atoms): 108 s on one H100.", "DD-r²SCAN in our DFT code: both charges' relaxations, the points of both curves, and the searches for lower electronic states (144 atoms): 424 s on one H100.", "DD-r²SCAN relaxation of the perfect supercell, and band edges in the primitive cell, in our DFT code (144 atoms): 17 s on one H200.", "HISS in our DFT code: both charges' relaxations, the points of both curves, and the searches for lower electronic states (144 atoms): 423 s on one H100.", "HISS relaxation of the perfect supercell, and band edges in the primitive cell, in our DFT code (144 atoms): 49 s on one H200.", "r²SCAN in our DFT code: both charges' relaxations, the points of both curves, and the searches for lower electronic states (144 atoms): 1,232 s on 32 vCPUs (Intel Xeon 6975P-C).", "r²SCAN relaxation of the perfect supercell, and band edges in the primitive cell, in our DFT code (144 atoms): 20 s on 32 vCPUs (AMD EPYC)."]}